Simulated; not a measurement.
{"formula": "CaAgSb", "space_group": "P6_3/mmc", "property": "optical response and colour of a metal", "method": {"name": "r²SCAN+rVV10", "program": "dft", "known_error": "In our tests on 21 metals, its reflectance near 633 nm missed the measured one by 4 percentage points in the median, but by 19 to 28 in copper, TiN and AuAl₂, and in an earlier test by 38 in VN."}, "notes": ["The spectrum is that of independent particles, without local fields or spin–orbit coupling. The free electrons' damping isn't calculated, but taken as 0.1 eV. The transitions between bands are smeared by 0.1 eV, and their lifetimes, which would smooth peaks and dips, are left out.", "A reflectance is a flat surface's at normal incidence, and the colour is that of its mirror reflection in daylight. They and ε are means over polarisations. The film is free-standing and has that mean ε, and the sunlight is AM1.5G. The sphere is far smaller than the wavelength, and a value for a range is a mean over photon energy.", "r²SCAN+rVV10 puts the filled d bands of Ag too high, so any transitions from them begin too low, in a true metal by some tenths of an eV."], "caution": "Some of these results are doubtful; see the notes after them.", "values": {"unscreened_plasma_energy_of_free_electrons_eV": null, "polarisation_of_plasmon_and_onset": "none, as they are those of the mean ε", "lowest_plasmon_eV": null, "interband_onset_eV": 0.83, "reflectance_percent": {"450 nm": 58, "550 nm": 55, "633 nm": 49, "650 nm": 48}, "permittivity_at_633_nm": {"ε1": 29, "ε2": 12}, "interband_ε2": {"0.5 eV": 0.01, "0.75 eV": 0.54, "1 eV": 1.9, "1.25 eV": 2.5, "1.5 eV": 3.9, "2 eV": 16, "3 eV": 15, "5 eV": 6.2}, "colour_CIELAB": {"L*": 78, "a*": -2, "b*": -3, "C*": 4}, "sunlight_absorbed_by_an_opaque_piece_percent": 54, "daylight_through_a_10_nm_film_percent": 16, "width_of_hyperbolic_range_eV": 0.0, "absorption_of_a_small_sphere_in_water_um2_per_um3": {"400 to 700 nm": 9.4, "700 to 1350 nm": 0.86}, "mean_interband_ε2_from_800_to_2500_nm": 1.8}, "structure": {"cell": {"a": 4.695, "c": 7.935}, "sites": [["Ca", "2a", 0, 0, 0], ["Ag", "2c", "1/3", "2/3", 0.25], ["Sb", "2d", "1/3", "2/3", 0.75]], "relaxed_in": "r²SCAN+rVV10", "starting_structure": "a calculated one from the Open Quantum Materials Database"}, "ground_state": {"method": "r²SCAN+rVV10", "program": "dft", "energy_above_hull_meV_per_atom": 26, "magnetic_order": "none"}, "notes_on_the_results": {"notes": ["In this method it is a semimetal, whose few free carriers depend on how the Fermi level is smeared. Their plasma energy comes out about 0.6 eV (0.7 across c and 0.3 along c), which is too rough to count as a value, and the plasmon gets none either.", "Up to 8 eV, the mean ε₂ of the transitions between bands has a local peak of 27 at 2.3 eV. It first reaches 1 at 0.83 eV.", "At 633 nm, depending on the polarisation, it reflects 46% across c and 55% along c, a contrast of 9 points.", "The absorption of a small sphere of it in water has no strong, clear peak between 0.5 and 5 eV, but rises to 68 μm² per μm³ by 5 eV. The sphere's plasmon needs ε₁ near −3.5 and a small ε₂.", "From 6.77 eV to 7.84 eV, ε₁ is negative for one polarisation and positive for another, and that is the widest of several such stretches. But to count as hyperbolic it has to be larger in size than ε₂ in both, and no such range is 0.05 eV wide. Within that stretch it comes nearest at 7.40 eV, where ε is −1.7 + 3.0i across c and 0.72 + 3.6i along c.", "The remaining notes are on the crystal's structure and ground state.", "The crystal lies 26 meV per atom above another structure of this formula, one built by analogy with a form of CaAgAs, in space group P-62m.", "Another structure of this formula, a measured one (COD 1509165) in space group Pnma, lies 18 meV per atom below the crystal.", "The ground state's bands, in r²SCAN+rVV10, touch or overlap only slightly, and that functional can close a real gap."]}, "run_times": {"this_property": ["r²SCAN+rVV10 single point with independent-particle optics (6 atoms, 486 k-points, 97 bands, k·p interpolation between the k-points): 77 s on 4 vCPUs (Intel Xeon)."]}}